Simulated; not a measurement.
{"formula": "CoRhCuGe", "space_group": "F-43m", "property": "orbital make-up of the electronic states", "method": {"name": "r²SCAN, with Löwdin's projections of the states", "program": "our DFT code", "known_error": "In our tests on 61 crystals, our DFT code and VASP agreed within 0.05 eV on a centre and 1 point on a share nine times in ten, but another choice of orbitals often changes a share by 10 to 60% of itself, and typically moves a centre by 0.1 eV, or by 0.3 for an early metal's d and 0.7 for a metal's p."}, "notes": ["Our DFT code projects the states on free atoms' orbitals, made orthogonal by Löwdin's method, and our own script averages over energy, so counts and shares are approximate.", "A shell's centre is the mean energy of the middle 80% of its filled states, over all its element's atoms, and its marks are the means around their 10% and 90% points. Its count includes its share of the bonds, so a formally empty shell has one too.", "Energies are from the Fermi level, and states are counted down to −12 eV, or −17 for Ge 4s and Ge 4p. A shell may have gaps between its marks, so its centre is a mean and needn't be a level. Weight in a distant band can pull a mark far out, and the centre too.", "Densities of states are of both spins, and are converged to about 5%, except beside narrow peaks and in dips. Those at the Fermi level are averaged over about 0.1 eV, so beside a steep edge they take in its tail.", "The rest of the states lies in shells that aren't named, such as most elements' outer s, or in no orbital, as between the atoms. Most metals' empty p shells aren't projected on, so their neighbours' counts and shares take in part of that weight.", "The remaining notes are on the crystal's structure and ground state.", "r²SCAN puts the magnetic metals Cr, Fe and Co too low in energy beside many of their compounds, so one that has been made can seem unstable, most of all where that element is among its competing phases.", "r²SCAN can give a metal moments that are too large, or that the real one lacks, and can choose the wrong order."], "structure": {"cell": {"a": 5.842}, "sites": [["Co", "4a", 0, 0, 0], ["Rh", "4b", 0.5, 0.5, 0.5], ["Cu", "4c", 0.25, 0.25, 0.25], ["Ge", "4d", 0.75, 0.75, 0.75]], "relaxed_in": "r²SCAN", "starting_structure": "a calculated one from the Alexandria database"}, "values": {"filled_shells": {"Co 3d": {"electrons_per_atom": 7.9, "centre_eV": -2.33, "lower_mark_eV": -4.5, "upper_mark_eV": -0.8}, "Rh 4d": {"electrons_per_atom": 8.5, "centre_eV": -3.14, "lower_mark_eV": -5.7, "upper_mark_eV": -1.1}, "Cu 3d": {"electrons_per_atom": 9.7, "centre_eV": -3.08, "lower_mark_eV": -4.6, "upper_mark_eV": -1.5}, "Ge 4s": {"electrons_per_atom": 1.4, "centre_eV": -10.13, "lower_mark_eV": -11.4, "upper_mark_eV": -4.7}, "Ge 4p": {"electrons_per_atom": 3.0, "centre_eV": -4.8, "lower_mark_eV": -7.0, "upper_mark_eV": -1.5}}, "states_at_the_fermi_level_per_eV_per_atom": 0.32, "mean_states_per_eV_per_atom_in_ranges_from_the_fermi_level": {"−1.5 to 0 eV": 0.86, "−0.3 to 0 eV": 0.34, "0 to 0.3 eV": 0.38, "0 to 1.5 eV": 0.48}, "shares_at_the_fermi_level_percent": {"Co 3d": 36, "Rh 4d": 25, "Ge 4p": 15, "Cu 3d": 12, "Ge 4s": 2, "the rest": 11}, "states_at_the_fermi_level_per_eV_per_atom_of_its_element": {"Co 3d": 0.46, "Rh 4d": 0.32, "Cu 3d": 0.15, "Ge 4s": 0.022, "Ge 4p": 0.19}}, "ground_state": {"method": "r²SCAN", "program": "our DFT code", "energy_above_hull_meV_per_atom": 122, "magnetic_order": "antiferromagnetic"}, "notes_on_the_results": {"notes": ["Within 1.5 eV of the Fermi level the density of states, per eV and atom and averaged over about 0.1 eV, is highest (1.38) at −1.05 eV. Within 1.5 eV of the Fermi level it is lowest (0.28) at +1.20 eV."]}, "run_times": {"this_property": ["Our DFT code, r²SCAN single point with density of states (8 atoms, 10×10×10 k-mesh, 19×19×19 k-mesh for the density of states, spin-polarised): 3.2 min on 16 vCPUs (Intel Xeon)."]}}